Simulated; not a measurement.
{"formula": "Rb2KGa3F12", "space_group": "R-3m", "property": "Bader charges", "method": {"name": "r²SCAN, with Bader's analysis of the density", "program": "our DFT code", "known_error": "In our tests on over 100 crystals, our DFT code's and VASP's mean charges of an element differed by 0.01 e in the median, and by about 0.3 e at most, in perchlorates, where our DFT code's match a calculation with all the electrons."}, "notes": ["A Bader charge is not an oxidation state: in a salt it's usually smaller, and in an alloy it also counts how the atoms share the space.", "Our own script averages the atoms' charges, and gives any maximum of the density on a bond between two like atoms of a non-metal or metalloid to those atoms.", "The remaining notes are on the crystal's structure and ground state.", "The gap of a halide in r²SCAN is typically 25 to 35% too narrow, by our tests."], "values": {"mean_charges_e": {"Rb": 0.94, "K": 0.9, "Ga": 2.2, "F": -0.78}, "mean_basin_volumes_Å3": {"Rb": 28.2, "K": 18.1, "Ga": 6.5, "F": 15.1}}, "structure": {"cell": {"a": 7.342, "c": 17.722}, "sites": [["Rb", "6c", 0, 0, 0.3836], ["K", "3a", 0, 0, 0], ["Ga", "9d", 0.5, 0, 0.5], ["F", "18h", 0.1275, 0.8725, 0.1518], ["F", "18h", 0.1449, 0.8551, 0.7319]], "relaxed_in": "r²SCAN", "starting_structure": "a calculated one from the Alexandria database"}, "ground_state": {"method": "r²SCAN", "program": "our DFT code", "energy_above_hull_meV_per_atom": 5, "magnetic_order": "none"}, "run_times": {"this_property": ["Our DFT code, r²SCAN single point with Bader charges (18 atoms, 5×5×5 k-mesh): 26 s on 4 vCPUs (Intel Xeon)."]}}